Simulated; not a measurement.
{"formula": "BaTeSe3", "space_group": "Pnma", "property": "refractive index and optical absorption", "method": {"name": "r²SCAN+rVV10 by independent particles, moved to HSE06's gap, without excitons, local fields, phonons or spin–orbit coupling", "program": "dft", "known_error": "In our tests on 54 crystals with direct gaps over 1.2 eV, it missed the refractive index measured below the gap by 3% on average, while Abbe numbers were about a quarter too high, and absorption near the edge was often only half the measured."}, "notes": ["Local fields, which are strong in a molecule or a molecular ion, would lower the index most along its bonds, and can halve the birefringence. If p, d or f levels of Te form a band edge, spin–orbit coupling mixes them, which can brighten a weak or forbidden transition, though not one that parity forbids, and can shrink the spread between polarisations.", "The onsets share the error of HSE06's gap. In our tests on 150 semiconductors to which it gave 1 to 4 eV, HSE06 missed the measured gap by 0.3 eV on average, and was up to about 1 eV too narrow in ionic ones.", "The remaining notes are on the crystal's structure and ground state.", "The gap in r²SCAN+rVV10 is typically 20 to 30% too narrow, by our tests."], "caution": "Some of these results are doubtful; see the notes after them.", "values": {"refractive_index_at_long_wavelengths": 2.9, "electronic_permittivity": 8.4, "refractive_index_at_589_nm": 3.53, "refractive_index_at_589_nm_by_polarisation": {"along a": 3.26, "along b": 3.76, "along c": 3.56}, "birefringence_at_long_wavelengths": 0.242, "birefringence_at_589_nm": 0.502, "abbe_number": null, "onset_of_direct_absorption_at_1_per_μm_eV": 2.3, "onset_above_band_gap_eV": 0.41, "onset_of_direct_absorption_at_10_per_μm_eV": 2.48, "direct_absorption_at_589_nm_per_μm": 0.14, "efficiency_of_an_ideal_solar_cell_0.5_μm_thick_by_direct_absorption_percent": 14.3}, "structure": {"cell": {"a": 7.561, "b": 7.218, "c": 11.449}, "sites": [["Ba", "4c", 0.2459, 0.25, 0.0868], ["Te", "4c", 0.4714, 0.25, 0.7547], ["Se", "4c", 0.1372, 0.25, 0.5533], ["Se", "8d", 0.1304, 0.5168, 0.8441]], "relaxed_in": "r²SCAN+rVV10", "starting_structure": "a calculated one from the Alexandria database"}, "ground_state": {"method": "r²SCAN+rVV10", "program": "dft", "energy_above_hull_meV_per_atom": 0, "magnetic_order": "none"}, "notes_on_the_results": {"notes": ["Every transition is moved up by 0.50 eV, which makes the least direct gap 2.02 eV, as in HSE06. The band gap in HSE06 is 1.89 eV, and without phonons nothing is absorbed between the two.", "The transition across r²SCAN+rVV10's least direct gap, at Γ, is forbidden or nearly so: its Kane energy 2|p|²/m is under 0.01 eV. The first transition at that point whose mean Kane energy is 1 eV or more lies 0.48 eV higher.", "Some polarisation reaches 1 per μm at 2.24 eV, and at 2.38 eV all of them do, a spread of 0.14 eV. By axis, it is first reached at 2.35 eV along a, 2.24 eV along b and 2.38 eV along c.", "Up to 9 eV, the mean ε₂, smoothed by 0.1 eV, has peaks of 16 at 2.8 eV, 10 at 3.9 eV, 7.4 at 5.0 eV and 8.6 at 6.4 eV.", "Light of 589 nm lies above the direct gap, so the index there is the real part of a complex one, which we haven't tested and which can change fast with the wavelength. The mean index rises by 1.2066 from 656 to 486 nm, for an Abbe number of 2.1, which doesn't count, since the crystal absorbs at or near those wavelengths.", "Sunlight (AM1.5G) offers 17.1 mA/cm² above the band gap of 1.89 eV, of which a film 500 nm thick on a mirror, with no reflection at its front, absorbs 9.8 by direct transitions. With only the radiative loss of a perfect absorber with that gap, a film's efficiency would be 14.3%.", "Spin–orbit coupling, which is left out, narrows the least direct gap by 0.07 eV, and may move the onsets by as much."]}, "run_times": {"this_property": ["HSE06 single point with band energies (20 atoms, 24 k-points, bands at 8 k-points): 45 s on 32 vCPUs (AMD EPYC).", "r²SCAN+rVV10 single point with independent-particle optics (20 atoms, 36 k-points, 18-point k-mesh for the optics, 277 bands, k·p interpolation between the k-points): 2.1 min on 4 vCPUs (AMD EPYC).", "r²SCAN+rVV10 single point with independent-particle optics (20 atoms, 36 k-points, 1 k-point for the optics, 59 empty bands): 87 s on 4 vCPUs (AMD EPYC).", "Together these used 38 vCPU-minutes."]}}